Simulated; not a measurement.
{"film": "amorphous GeO₂", "guest": "Cu", "charge": "+1", "method": "Plane-wave PAW DFT in our DFT code, at Γ, in fixed periodic cells with one added atom of the guest. Many starts were proposed by a learned potential, and r²SCAN found every structure here, with a cutoff of 330 eV, coarse grids and a held total spin. Energies are single points at those structures, with a free spin and the program's search for lower electronic states, in r²SCAN, r²SCAN+rVV10 and PBEsol at 570 eV, and in HSE06 and DD-PBE0 at 510 eV. (The cutoffs are smooth, and the program's warnings quote their upper ends, 10% higher.) Another method may prefer another site, spin or path than r²SCAN's. DD-PBE0 is PBE0 with 1/ε∞ of exact exchange, here 0.4. A full shell with a wide gap was tested for a magnetic state only in r²SCAN. There is no spin–orbit coupling, and no thermal or zero-point term. A cell's highest filled and lowest empty Kohn–Sham levels are given where they lie at the guest, shifted for its images, which can put them outside the gap.", "cells": "The film is modelled by 6 periodic cells, with no surface, which were chosen from 11 for a low energy and a wide gap. First the learned potential PET-MAD-S 1.6 quenched them from the melt at a median rate of about 60 K/ps, with springs to keep hot anions from pairing. r²SCAN, in an earlier build of our DFT code, then aged each by keeping whichever of over 100 local disturbances lowered it, and r²SCAN+rVV10 relaxed it to zero stress. This record uses 2 of them.", "check_against_measurements": "This film and charge haven't been checked. In the method's main check, which it missed, singly charged ions' barriers in SiO₂ and As₂Se₃ were about a quarter too low. Six looser comparisons were from 56% too low to 31% too high, and four disputed or doubtful measurements were missed by factors of 2 to 9.", "known_errors": "Cells' barriers scatter by a median 21% of their mean. A missed chain leaves a barrier too high, and a missed site too low. Searched twice as hard from another seed, 11 barriers under 2.8 eV moved by a mean of 7% (37% at worst). Higher ones are usually too high: 11 moved by a mean of 12% (39% at worst), mostly downwards. The RPA, at r²SCAN's structures, differed from 113 full shells' barriers by a mean of 4%, and VASP's r²SCAN from 14 barriers by 1%. In cells four times as large, 9 barriers at charge +1 moved by a mean of 1.4%, and 3 other saddles weren't found again. Real films have rarer and deeper traps, and other defects, than a few small cells do.", "film_alone": {"atoms_in_a_cell": {"Ge": 36, "O": 72}, "density_g_per_cm3": 3.45, "r²SCAN_permittivity_at_Γ_as_a_median_of_three_cells": {"static": 5.12, "optical": 2.5}, "gap_at_Γ_eV": {"r²SCAN": 4.08, "r²SCAN+rVV10": 4.04, "PBEsol": 3.39, "HSE06": 5.33, "DD-PBE0": 7.73}}, "definitions": "A cell's barrier is the highest top on the lowest chain of hops found that takes the guest from its lowest site to a site at least 10 Å away, and counts from the lowest site. The search, in r²SCAN, pulled the guest from the low sites in many directions, ran elastic bands between some of them, converged the saddles that mattered, and relaxed to both sides of each. The other methods were run only at the first site and r²SCAN's one or two highest tops, so they can miss their own highest. It's that atom's own barrier, with no field and no other defect. The charge is the whole cell's, and the barrier has no correction for its images. The film's strain energy is that of its atoms as they stand, with the guest taken away, over the untouched film. Its lasting change compares the last site with the first, each emptied and relaxed. Two of the film's atoms count as bonded up to 0.33 Å over their covalent radii's sum, unless both are Si, Ge, B or P and they share two or more N, O or C neighbours. A bond is listed as broken or made only if their distance also changes by over 0.5 Å, and a metal's contacts with metals, Si or Ge aren't listed.", "this_charge's_mean_energy_over_the_stablest_at_mid-gap_eV": {"r²SCAN": 0.0, "HSE06": 0.0}, "mean_barrier_eV": {"r²SCAN": 0.77, "r²SCAN+rVV10": 0.77, "PBEsol": 0.75, "HSE06": 0.73, "DD-PBE0": 0.71}, "methods_spread_percent_of_r²SCAN's": 8, "methods_agree_on_the_cells'_order": true, "rates": {"about": "log₁₀ of the rate a second of such a move, from each method's mean barrier, with an assumed prefactor of 10¹³ a second, no field, and the film and the charge unchanged. An error of 0.2 eV is 1.5 powers of ten at 400 °C.", "100 °C": {"r²SCAN": 2.6, "r²SCAN+rVV10": 2.6, "PBEsol": 2.9, "HSE06": 3.1, "DD-PBE0": 3.4, "r²SCAN's_slowest_and_fastest_cells": [1.3, 3.8]}, "400 °C": {"r²SCAN": 7.2, "r²SCAN+rVV10": 7.2, "PBEsol": 7.4, "HSE06": 7.5, "DD-PBE0": 7.7, "r²SCAN's_slowest_and_fastest_cells": [6.5, 7.9]}}, "by_cell": {"cell 1": {"search": "291 pulls and 22 bands met 58 sites and 18 converged saddles, in 6,371 force calls, of which the last 3,852 gained little or nothing.", "barrier_eV": {"r²SCAN": 0.68, "r²SCAN+rVV10": 0.65, "PBEsol": 0.69, "HSE06": 0.69, "DD-PBE0": 0.67}, "r²SCAN": {"lowest_site": {"film's_bonds_changed": "none", "neighbours_Å": "O 1.86, O 1.87, O 2.55", "guest's_Bader_charge_e": 0.73, "cell's_moment_μB": 0, "highest_filled_level": {"over_the_film's_valence_edge_eV": 1.49, "share_on_the_guest": 0.86}, "film's_strain_energy_eV": 0.55, "atoms_within_3.6_Å_of_the_guest_xyz": "O 0.22 -0.98 -1.57; O -0.01 0.55 1.79; O -2.24 1.20 -0.21; Ge 0.08 -0.97 2.77; O 1.57 -1.62 2.07; Ge 0.61 -2.75 -1.33; Ge -0.21 -0.10 -3.12; O -1.29 -1.90 2.32; Ge -0.12 2.23 2.41; O 0.02 -3.33 0.20; O -1.62 0.89 -2.84; O 1.11 3.07 1.51"}, "highest_top": {"distance_from_the_lowest_site_Å": 7.0, "film's_bonds_changed_since_then": "none", "neighbours_Å": "O 2.01, O 2.11, O 2.55, O 2.56", "guest's_Bader_charge_e": 0.77, "cell's_moment_μB": 0, "highest_filled_level": {"over_the_film's_valence_edge_eV": 1.73, "share_on_the_guest": 0.89}, "film's_strain_energy_eV": 0.53, "atoms_within_3.6_Å_of_the_guest_xyz": "O -1.47 -0.86 1.07; O 0.97 1.56 1.04; O -2.12 1.12 -0.87; O 1.84 -0.06 -1.79; O 2.43 -0.69 1.12; Ge 1.74 0.45 2.22; O -0.45 -1.20 -2.64; Ge 0.55 0.20 -2.95; O 0.47 -0.43 3.00; Ge -1.25 -0.52 2.82; Ge -1.36 2.46 -1.67; O -0.25 1.72 -2.79; Ge -2.72 -1.93 0.34; Ge 1.06 3.17 0.26; O 0.64 -3.23 0.68; O -0.48 3.41 -0.50"}, "hops": [{"top_eV": 0.33, "neighbours_at_the_top_Å": "O 1.93, O 1.98, O 2.37, O 2.46", "next_site_eV": 0.01, "neighbours_there_Å": "O 1.91, O 1.92, O 2.40", "guest_moves_Å": 3.8, "film's_largest_move_Å": 0.2, "lesser_sites_passed": 1}, {"top_eV": 0.33, "neighbours_at_the_top_Å": "O 1.90, O 2.03, O 2.12", "next_site_eV": 0.21, "neighbours_there_Å": "O 1.88, O 1.91, O 2.55, O 2.57", "guest_moves_Å": 3.3, "film's_largest_move_Å": 0.3, "lesser_sites_passed": 2}, {"top_eV": 0.48, "neighbours_at_the_top_Å": "O 1.97, O 2.02, O 2.36, O 2.48", "next_site_eV": 0.28, "neighbours_there_Å": "O 1.94, O 1.95", "guest_moves_Å": 3.1, "film's_largest_move_Å": 0.7, "lesser_sites_passed": 2}, {"top_eV": 0.68, "neighbours_at_the_top_Å": "O 2.01, O 2.11, O 2.55, O 2.56", "next_site_eV": 0.32, "neighbours_there_Å": "O 2.13, O 2.18, O 2.19, O 2.26", "guest_moves_Å": 4.1, "film's_largest_move_Å": 0.7, "lesser_sites_passed": 2}, {"top_eV": 0.5, "top_is": "the highest point of a pull or a band, as no saddle converged", "neighbours_at_the_top_Å": "O 1.92, O 2.14, O 2.17, O 2.22", "next_site_eV": 0.27, "neighbours_there_Å": "O 1.90, O 1.91", "guest_moves_Å": 3.5, "film's_largest_move_Å": 0.4}, {"top_eV": 0.37, "neighbours_at_the_top_Å": "O 1.98, O 2.02, O 2.46", "next_site_eV": 0.23, "neighbours_there_Å": "O 1.95, O 1.95", "guest_moves_Å": 1.4, "film's_largest_move_Å": 0.5}], "film's_bonds_changed_at_the_end": "none", "lasting_change_in_the_film_eV": 0.0}}, "cell 2": {"search": "233 pulls and 19 bands met 62 sites and 19 converged saddles, in 5,496 force calls, of which the last 3,830 gained little or nothing.", "barrier_eV": {"r²SCAN": 0.87, "r²SCAN+rVV10": 0.88, "PBEsol": 0.81, "HSE06": 0.77, "DD-PBE0": 0.76}, "r²SCAN": {"lowest_site": {"film's_bonds_changed": "none", "neighbours_Å": "O 1.90, O 1.92, O 2.26", "guest's_Bader_charge_e": 0.76, "cell's_moment_μB": 0, "highest_filled_level": {"over_the_film's_valence_edge_eV": 1.67, "share_on_the_guest": 0.85}, "film's_strain_energy_eV": 0.45, "atoms_within_3.6_Å_of_the_guest_xyz": "O -1.06 -1.07 1.16; O 0.67 1.63 -0.77; O 1.23 -1.13 -1.53; Ge 0.82 2.82 0.56; Ge -2.04 -2.33 0.32; O -1.01 -2.80 -0.98; Ge -1.61 -0.36 2.70; O 3.11 -0.52 0.43; O 1.69 2.09 1.84; O -0.23 0.57 3.24; O -0.89 3.05 0.91; Ge 1.15 1.89 -2.47; Ge 2.95 -1.27 -1.14; O 0.36 0.64 -3.38; Ge 0.67 -1.10 -3.22"}, "highest_top": {"distance_from_the_lowest_site_Å": 2.4, "film's_bonds_changed_since_then": "none", "neighbours_Å": "O 1.93, O 2.12, O 2.25", "guest's_Bader_charge_e": 0.76, "cell's_moment_μB": 0, "highest_filled_level": {"over_the_film's_valence_edge_eV": 1.63, "share_on_the_guest": 0.88}, "film's_strain_energy_eV": 0.7, "atoms_within_3.6_Å_of_the_guest_xyz": "O 0.83 1.73 -0.18; O -1.10 -0.62 1.70; O 0.58 -2.16 0.21; Ge 0.25 -1.80 1.90; O 1.58 -0.76 2.36; O 2.40 0.36 -1.80; Ge -0.04 2.69 -1.42; Ge 2.62 1.49 -0.51; O -0.32 1.67 -2.83; O -1.72 -2.67 -1.04; Ge -0.26 -3.50 -0.63"}, "hops": [{"top_eV": 0.87, "neighbours_at_the_top_Å": "O 1.93, O 2.12, O 2.25", "next_site_eV": 0.33, "neighbours_there_Å": "O 1.84, O 1.86", "guest_moves_Å": 3.3, "film's_largest_move_Å": 0.2}, {"top_eV": 0.75, "neighbours_at_the_top_Å": "O 1.96, O 2.10, O 2.50", "next_site_eV": 0.35, "neighbours_there_Å": "O 1.92, O 1.95", "guest_moves_Å": 2.1, "film's_largest_move_Å": 0.2}, {"top_eV": 0.48, "neighbours_at_the_top_Å": "O 1.96, O 2.10, O 2.19", "next_site_eV": 0.19, "neighbours_there_Å": "O 1.86, O 1.86", "guest_moves_Å": 1.8, "film's_largest_move_Å": 0.3, "lesser_sites_passed": 1}, {"top_eV": 0.72, "neighbours_at_the_top_Å": "O 1.96, O 2.10, O 2.29", "next_site_eV": 0.25, "neighbours_there_Å": "O 2.04, O 2.06, O 2.12, O 2.52", "guest_moves_Å": 3.0, "film's_largest_move_Å": 0.3, "lesser_sites_passed": 2}, {"top_eV": 0.57, "neighbours_at_the_top_Å": "O 1.90, O 1.93", "next_site_eV": 0.19, "neighbours_there_Å": "O 1.90, O 1.91", "guest_moves_Å": 3.4, "film's_largest_move_Å": 0.6}], "film's_bonds_changed_at_the_end": "none", "lasting_change_in_the_film_eV": 0.0}}}, "run_times": ["further relaxations at one charge, in r²SCAN at the searches' cutoff, in our DFT code, 2 runs (109 atoms): 62 to 71 s each on one H200.", "a stretch of the search for hops, in r²SCAN at the searches' cutoff, in our DFT code, 2 runs (109 atoms): 670 to 785 s each on one H200.", "bands that could complete a lower chain, in r²SCAN at the searches' cutoff, in our DFT code, 2 runs (109 atoms): 32 to 50 s each on one H100.", "single points in r²SCAN, with the search for lower states, in our DFT code, 6 runs (108 to 109 atoms): 154 to 752 s each on 8 vCPUs (AMD EPYC).", "single points in r²SCAN, then r²SCAN+rVV10, then PBEsol, with the search for lower states, in our DFT code, 6 runs (109 atoms): 172 to 245 s each on 8 vCPUs (AMD EPYC).", "single points in HSE06, then DD-PBE0, with the search for lower states, in our DFT code, 6 runs (109 atoms): 15 to 31 s each on one H200.", "relaxations of the film with the guest taken out, in r²SCAN at the searches' cutoff, in our DFT code, 2 runs (108 atoms): 255 to 291 s each on 4 vCPUs (AMD EPYC)."]}